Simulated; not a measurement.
{"formula": "Ti5AgZn4", "space_group": "P4/mmm", "property": "orbital make-up of the electronic states", "method": {"name": "r²SCAN, with Löwdin's projections of the states", "program": "our DFT code", "known_error": "In our tests on 61 crystals, our DFT code and VASP agreed within 0.05 eV on a centre and 1 point on a share nine times in ten, but another choice of orbitals often changes a share by 10 to 60% of itself, and typically moves a centre by 0.1 eV, or by 0.3 for an early metal's d and 0.7 for a metal's p."}, "notes": ["Our DFT code projects the states on free atoms' orbitals, made orthogonal by Löwdin's method, and our own script averages over energy, so counts and shares are approximate.", "A shell's centre is the mean energy of the middle 80% of its filled states, over all its element's atoms, and its marks are the means around their 10% and 90% points. Its count includes its share of the bonds, so a formally empty shell has one too.", "In our tests against measurement (in arXiv:1505.05245 and arXiv:2007.11150), r²SCAN put the d states of Zn and Cd 1.6 to 3.2 eV too high.", "Energies are from the Fermi level, and states are counted down to −12 eV, or −17 for Ti 3d and Zn 3d. A shell may have gaps between its marks, so its centre is a mean and needn't be a level. Weight in a distant band can pull a mark far out, and the centre too.", "Densities of states are of both spins, and are converged to about 5%, except beside narrow peaks and in dips. Those at the Fermi level are averaged over about 0.1 eV, so beside a steep edge they take in its tail.", "The rest of the states lies in shells that aren't named, such as most elements' outer s, or in no orbital, as between the atoms. Most metals' empty p shells aren't projected on, so their neighbours' counts and shares take in part of that weight.", "The remaining notes are on the crystal's structure and ground state.", "r²SCAN can give a metal moments that are too large, or that the real one lacks, and can choose the wrong order."], "caution": "The crystal's structure or ground state is in some doubt; see the notes after the results.", "structure": {"cell": {"a": 2.835, "c": 19.549}, "sites": [["Ti", "1a", 0, 0, 0], ["Ti", "2g", 0, 0, 0.1957], ["Ti", "2g", 0, 0, 0.3914], ["Ag", "1d", 0.5, 0.5, 0.5], ["Zn", "2h", 0.5, 0.5, 0.098], ["Zn", "2h", 0.5, 0.5, 0.2944]], "relaxed_in": "r²SCAN", "starting_structure": "a calculated one from the Alexandria database"}, "values": {"filled_shells": {"Ti 3d": {"electrons_per_atom": 3.1, "centre_eV": -1.4, "lower_mark_eV": -4.3, "upper_mark_eV": -0.3}, "Ag 4d": {"electrons_per_atom": 9.7, "centre_eV": -5.32, "lower_mark_eV": -6.2, "upper_mark_eV": -4.1}, "Zn 3d": {"electrons_per_atom": 9.9, "centre_eV": -7.19, "lower_mark_eV": -7.5, "upper_mark_eV": -6.9}}, "states_at_the_fermi_level_per_eV_per_atom": 0.52, "mean_states_per_eV_per_atom_in_ranges_from_the_fermi_level": {"−1.5 to 0 eV": 0.86, "−0.3 to 0 eV": 0.56, "0 to 0.3 eV": 0.51, "0 to 1.5 eV": 0.73}, "shares_at_the_fermi_level_percent": {"Ti 3d": 80, "Ag 4d": 1, "Zn 3d": 1, "the rest": 18}, "states_at_the_fermi_level_per_eV_per_atom_of_its_element": {"Ti 3d": 0.84, "Ag 4d": 0.075, "Zn 3d": 0.015}}, "ground_state": {"method": "r²SCAN", "program": "our DFT code", "energy_above_hull_meV_per_atom": 23, "magnetic_order": "antiferromagnetic", "kind_of_order_is_decided_in_this_method": false}, "notes_on_the_results": {"notes": ["Within 1.5 eV of the Fermi level the density of states, per eV and atom and averaged over about 0.1 eV, is highest (1.03) at −0.70 eV. It stays above half of that from −1.98 to +0.13 eV, which reaches beyond those 1.5 eV. Within 1.5 eV of the Fermi level it is lowest (0.50) at +0.20 eV.", "The remaining notes are on the crystal's structure and ground state.", "The crystal's relaxation moved far from the starting structure.", "The magnetic order is undecided, since the lowest states are too close to rank with confidence."]}, "run_times": {"this_property": ["Our DFT code, r²SCAN single point with density of states (20 atoms, 432 k-points, 1,587-point k-mesh for the density of states, spin-polarised): 85 s on 16 vCPUs (AMD EPYC)."]}}